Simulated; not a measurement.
{"material": "amorphous Hf₉₀Al₅La₅ oxide", "nominal_atomic_percent": {"Al": 1.69, "Hf": 30.51, "La": 1.69, "O": 66.1}, "how_its_cells_were_made": "The learned potential PET-MAD-S 1.6 cooled 6 melts of about 99 atoms (starting temperature 4300 to 4500 K) at 94 to 99 K/ps, with its pressure corrected to DFT's, to 45% of their starting temperature, and then to 300 K in a few ps. VASP, in r²SCAN+rVV10 without spin, then relaxed each glass's atoms and volume at 0 K. Springs kept the hot anions from pairing. So fast a quench leaves more disorder than a real glass has, and the composition may really crystallise or unmix.", "cells": 6, "density": {"method": "The volume that VASP's r²SCAN+rVV10 gave after the learned potential's quench.", "known_error": "It was 4% from the measured density (root mean square) in 45 oxide glasses and dense films.", "g_per_cm3": 9.04}, "thermal_conductivity": {"method": "Calculated by the harmonic theory of Allen and Feldman, in r²SCAN+rVV10 without spin, by our plane-wave PAW DFT code. That relaxed each cell's atoms again at its volume, to 0.003 eV/Å, and found its force constants by perturbation theory, at 500 eV and Γ. They were interpolated to 4×4×4 wavevectors, with the long-ranged forces of the Born charges. A mode's diffusivity sums its couplings to the others by the heat flux, and we gave that sum's delta function a Gaussian's standard deviation of 1.1 to 1.2 meV, which is four spacings of the lower half of the modes. The modes have Bose–Einstein statistics, and the structure is frozen at every temperature. Anharmonicity, the long free paths of sound waves, any electrons' heat and a film's interfaces are left out.", "known_error": "It usually reads low, and it failed its check on films. For about 55 bulk oxide glasses at room temperature, it gave a median 0.8 of the measured value, and 0.65 to 1.1 for eight in ten. About a quarter of those were measured as diffusivities, which we multiplied by our own heat capacities. For 19 oxide and nitride films the median was 0.8 too, but that range was 0.5 to 1.6, and it predicted the changes between one laboratory's films no better than assuming none. In–Zn and In–Ga–Zn oxides read 0.45 to 0.75, and no oxide of Hf or Zr could be checked. Other temperatures are nearly unchecked, and the cold values can be much lower still, as Si₃N₄'s was at 100 K.", "numerical_tests": "In tests on three to fourteen oxide cells each, other k-points, a higher cutoff or HSE06 moved the value at 300 K by under 2%. Twice the atoms moved Al₂O₃'s by 2%, and SiO₂'s by −1 ± 8%. VASP's force constants, with our own sum, agreed within 3% in two cells.", "at_300_k_w_per_m_k": 0.845, "its_standard_error_over_the_cells": 0.007, "by_cell_at_300_k_w_per_m_k": {"1": 0.841, "2": 0.828, "3": 0.829, "4": 0.873, "5": 0.86, "6": 0.842}, "thermal_diffusivity_at_300_k_mm2_per_s": 0.336, "by_temperature_w_per_m_k": {"100 K": 0.413, "150 K": 0.57, "200 K": 0.692, "250 K": 0.781, "300 K": 0.845, "400 K": 0.926, "500 K": 0.972, "600 K": 0.999}}, "minimum_thermal_conductivity": {"method": "Cahill and Pohl's formula, for comparison, with the speeds of sound from Voigt's averages of VASP's r²SCAN+rVV10 elastic constants. For those a learned potential proposed how the ions follow a strain.", "known_error": "For about 75 oxides and nitrides, the value at 300 K was a median 1.0 times the measured one, and 0.7 to 1.6 for eight in ten. Such cells' Young's moduli average about a fifth under the measured ones, so the speeds are probably a tenth low.", "longitudinal_and_transverse_speeds_km_per_s": [4.9, 2.56], "at_300_k_w_per_m_k": 0.93, "at_high_temperature_w_per_m_k": 1.0}, "thermodynamics": {"method": "Our harmonic sums over the same r²SCAN+rVV10 modes of our DFT code, at constant volume.", "known_error": "They weren't checked against measurements. They leave out anharmonicity, expansion, the glass transition and the configurational entropy.", "heat_capacity_j_per_g_k": {"100 K": 0.118, "150 K": 0.175, "200 K": 0.22, "250 K": 0.254, "300 K": 0.278, "400 K": 0.31, "500 K": 0.328, "600 K": 0.339}, "vibrational_entropy_at_300_k_j_per_k_and_mole_of_atoms": 20.3, "zero_point_energy_mev_per_atom": 67.7}, "vibrations": {"method": "Our sums over the same harmonic r²SCAN+rVV10 modes and Allen–Feldman diffusivities of our DFT code, with the cells pooled. A participation ratio is 1 where all atoms share a mode's energy equally.", "known_error": "They weren't checked against measurements. In four cells of various glasses, VASP's wavenumbers agreed within about 5 cm⁻¹ (root mean square). So small a cell describes the lowest band poorly, and overstates a localised mode's participation ratio.", "columns": ["per cent of the modes", "their mean diffusivity in mm²/s", "per cent of the conductivity at 300 K", "their mean participation ratio at Γ", "per cent of the infrared intensity at Γ, by the Born charges of every cell"], "by_wavenumber_per_cm": {"0 to 50": [1.7, 0.841, 5.5, 0.16, 0.1], "50 to 100": [8.4, 0.462, 15.1, 0.24, 0.7], "100 to 150": [10.4, 0.392, 15.5, 0.26, 1.4], "150 to 200": [9.1, 0.338, 11.4, 0.32, 3.0], "200 to 250": [8.2, 0.243, 7.1, 0.35, 5.8], "250 to 300": [6.7, 0.26, 5.9, 0.34, 12.7], "300 to 350": [6.8, 0.295, 6.4, 0.34, 14.9], "350 to 400": [6.5, 0.315, 6.2, 0.34, 15.1], "400 to 450": [7.1, 0.328, 6.6, 0.33, 13.5], "450 to 500": [6.9, 0.318, 5.7, 0.34, 8.5], "500 to 550": [6.4, 0.293, 4.5, 0.31, 7.0], "550 to 600": [5.4, 0.286, 3.4, 0.3, 5.9], "600 to 650": [4.4, 0.293, 2.5, 0.27, 4.3], "650 to 700": [3.4, 0.305, 1.8, 0.26, 2.1], "700 to 750": [3.7, 0.272, 1.6, 0.25, 1.9], "750 to 800": [3.1, 0.169, 0.7, 0.17, 1.6], "800 to 850": [1.6, 0.1, 0.2, 0.1, 1.0], "850 to 900": [0.3, 0.096, 0.0, 0.04, 0.5], "900 to 950": [0.1, 0.012, 0.0, 0.02, 0.1]}}, "dielectric_response": {"method": "Perturbation theory in r²SCAN+rVV10 by our DFT code, on a shifted 2×2×2 mesh, with the ions' part from the harmonic modes at Γ. One soft mode can dominate that part in a cell, so these are medians over every cell.", "known_error": "These weren't themselves checked against measurements. In 356 oxide cells both constants were a median 2% above those of a method in VASP, whose static constant erred by about 25% against measured oxides. That one was 1.6 to 1.8 times too high for five of nine films with much La or Zr, and only 0.4 to 0.6 of the four highest measured constants, those of Nb₂O₅, SrTa₂O₆, LaLuO₃ and a bismuth borate.", "electronic_dielectric_constant": 4.28, "static_dielectric_constant": 19.0, "mean_born_charges_e": {"Al": 3.02, "Hf": 4.97, "La": 4.32, "O": -2.48}}, "run_times": ["r²SCAN+rVV10 relaxation, perturbation theory with a field and Allen–Feldman sums in our DFT code, 6 runs (98 to 100 atoms): 763 to 940 s each on 16 vCPUs (AMD EPYC)."]}